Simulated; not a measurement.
{"formula": "SrCo2V2O8", "space_group": "I4_1cd", "property": "phonon spectrum", "method": {"name": "harmonic phonons by finite displacements in r²SCAN+U", "program": "The DFT code for the forces and phonopy 4.13 for the interpolation, with our own scripts for the force constants and sums", "known_error": "In our tests of r²SCAN on magnetic insulators, mostly with a U, the highest optical frequency at Γ, without any longitudinal shift, was typically 1% from the measured one and at worst 35% (17 crystals), and the entropy, which lacks the spins' part, up to 22% too low (4)."}, "notes": ["The force constants are from frozen waves at 4 distinct wavevectors, on a superlattice that is at least 16 Å across.", "The LO–TO splitting is from Born charges and ε∞ found by perturbation theory with PBEsol+U, on the crystal as relaxed in PBEsol+U, with a U of 3.32 eV on Co and 2.4 eV on V, so the longitudinal modes and the highest frequency are less sure than the rest.", "The sums over the modes are given whether or not the crystal survives to each temperature, and leave out anharmonicity, thermal expansion and the spins' part.", "An instability between the calculated wavevectors could be missed, as could a weak one to a uniform strain.", "The Debye temperature is that of a Debye spectrum with the same mean frequency, and can lie far from the usual one, which rests on the sound waves.", "The dispersion's lines are in the reciprocal axes of the conventional cell, and run from Γ up to the wave that doubles the primitive cell. A point with * is interpolated, which is least sure for the lowest branches, and can make a real mode imaginary. At ζ = 0 the longitudinal modes have their shift for that direction. Only the lowest and the highest modes are listed, and … stands for the rest.", "Wavevectors q are in the reciprocal axes of the conventional cell. After ≡ comes the shortest equivalent one.", "The remaining notes are on the crystal's structure and ground state.", "In our tests on oxides, the gap in r²SCAN with a U missed measured ones by 0.5 eV on average, and was about as often too wide as too narrow.", "r²SCAN+U can choose the wrong magnetic order, or give one to a crystal that really has none."], "structure": {"cell": {"a": 12.256, "c": 8.457}, "sites": [["Sr", "8a", 0, 0, 0], ["Co", "16b", 0.1666, 0.1702, 0.2883], ["V", "16b", 0.0796, 0.2616, 0.9178], ["O", "16b", 0.0007, 0.173, 0.3197], ["O", "16b", 0.0035, 0.3554, 0.5076], ["O", "16b", 0.1559, 0.1831, 0.048], ["O", "16b", 0.1594, 0.332, 0.782]], "relaxed_in": "r²SCAN+U (U = 2.3 eV on Co and 1 eV on V)", "starting_structure": "a calculated one from the Materials Project"}, "values": {"has_imaginary_modes": false, "highest_frequency_cm-1": 927, "optical_frequencies_at_gamma_cm-1": [58, 60, 73, 73, 74, 87, 87, 88, 98, 98, 105, 105, 108, 113, 120, 125, 129, 132, 132, 134, 138, 138, 140, 146, 146, 148, 148, 149, 155, 156, 160, 165, 166, 166, 169, 169, 175, 182, 183, 183, 188, 188, 196, 196, 196, 200, 204, 207, 207, 208, 209, 219, 219, 222, 223, 225, 231, 231, 231, 241, 241, 247, 247, 255, 255, 256, 262, 272, 272, 275, 277, 291, 294, 294, 296, 297, 297, 309, 309, 310, 322, 322, 334, 341, 341, 344, 345, 345, 353, 363, 365, 368, 369, 369, 386, 386, 387, 388, 388, 392, 392, 394, 397, 400, 400, 406, 406, 410, 414, 416, 427, 427, 428, 433, 433, 435, 440, 444, 449, 449, 465, 735, 741, 743, 743, 748, 753, 764, 764, 765, 772, 780, 789, 789, 795, 795, 795, 798, 825, 825, 829, 830, 830, 832, 840, 873, 880, 880, 883, 883, 890, 905, 927], "frequencies_at_zone_boundary_cm-1": {"q = (1/2, 1/2, 0)": [48, 48, 64, 64, 74, 74, 79, 79, 88, 88, 93, 93, 100, 100, 108, 108, 114, 114, 118, 118, 129, 129, 138, 138, 140, 140, 143, 143, 146, 146, 153, 153, 154, 154, 162, 162, 172, 172, 175, 175, 178, 178, 186, 186, 187, 187, 195, 195, 204, 204, 207, 207, 209, 209, 218, 218, 221, 221, 233, 233, 242, 242, 245, 245, 249, 249, 259, 259, 262, 262, 277, 277, 281, 281, 287, 287, 299, 299, 302, 302, 310, 310, 313, 313, 318, 318, 329, 329, 348, 348, 353, 353, 367, 367, 368, 368, 378, 378, 381, 381, 384, 384, 390, 390, 402, 402, 409, 409, 413, 413, 414, 414, 419, 419, 425, 425, 432, 432, 435, 435, 438, 438, 458, 458, 737, 737, 754, 754, 759, 759, 766, 766, 770, 770, 785, 785, 788, 788, 800, 800, 826, 826, 829, 829, 837, 837, 846, 846, 875, 875, 880, 880, 903, 903, 918, 918], "q = (0, 0, 1) ≡ (1, 0, 0)": [61, 61, 68, 68, 68, 68, 78, 78, 85, 85, 94, 94, 100, 100, 106, 106, 119, 119, 124, 124, 125, 125, 133, 133, 140, 140, 143, 143, 148, 148, 162, 162, 164, 164, 165, 165, 170, 170, 174, 174, 180, 180, 180, 180, 190, 190, 202, 202, 205, 205, 208, 208, 218, 218, 220, 220, 221, 221, 224, 224, 226, 226, 243, 243, 248, 248, 258, 258, 264, 264, 272, 272, 279, 279, 282, 282, 293, 293, 306, 306, 317, 317, 325, 325, 327, 327, 331, 331, 332, 332, 349, 349, 366, 366, 369, 369, 373, 373, 374, 374, 386, 386, 398, 398, 399, 399, 400, 400, 413, 413, 416, 416, 422, 422, 425, 425, 429, 429, 436, 436, 440, 440, 451, 451, 737, 737, 748, 748, 761, 761, 767, 767, 784, 784, 792, 792, 796, 796, 798, 798, 825, 825, 837, 837, 839, 839, 840, 840, 867, 867, 888, 888, 902, 902, 909, 909], "q = (1/2, 0, 1/2)": [62, 62, 65, 65, 77, 77, 83, 83, 91, 91, 93, 93, 99, 99, 105, 105, 110, 110, 117, 117, 125, 125, 133, 133, 136, 136, 140, 140, 143, 143, 149, 149, 160, 160, 163, 163, 170, 170, 177, 177, 181, 181, 186, 186, 194, 194, 200, 200, 205, 205, 210, 210, 217, 217, 221, 221, 223, 223, 231, 231, 236, 236, 242, 242, 247, 247, 258, 258, 260, 260, 264, 264, 274, 274, 278, 278, 289, 289, 300, 300, 321, 321, 326, 326, 332, 332, 338, 338, 344, 344, 352, 352, 360, 360, 366, 366, 377, 377, 380, 380, 383, 383, 386, 386, 394, 394, 400, 400, 413, 413, 415, 415, 418, 418, 424, 424, 430, 430, 442, 442, 453, 453, 458, 458, 747, 747, 753, 753, 754, 754, 766, 766, 772, 772, 780, 780, 788, 788, 799, 799, 822, 822, 830, 830, 838, 838, 849, 849, 874, 874, 888, 888, 896, 896, 914, 914]}, "dispersion_cm-1": {"(ζ, 0, 0)": {"ζ = 0": [0, 0, 0, 58, 60, 73, 74, 76, 87, 88, 88, 98, 102, 105, 106, 108, 113, "…", 883, 890, 905, 906, 927], "ζ = 1/2*": [41, 41, 64, 67, 70, 74, 75, 81, 83, 86, 92, 97, 97, 101, 102, "…", 890, 892, 907, 910, 920], "ζ = 1": [61, 61, 68, 68, 68, 68, 78, 78, 85, 85, 94, 94, 100, 100, 106, 106, 119, 119, 124, 124, 125, 125, 133, 133, 140, 140, 143, 143, 149, 149, "…", 840, 840, 867, 867, 888, 888, 902, 902, 909, 909]}, "(ζ, ζ, 0)": {"ζ = 0": [0, 0, 0, 58, 60, 73, 74, 76, 87, 88, 88, 98, 102, 105, 106, 108, 113, "…", 883, 890, 905, 906, 927], "ζ = 1/4*": [29, 30, 54, 62, 69, 73, 75, 76, 84, 85, 92, 95, 100, 104, 106, "…", 883, 892, 907, 910, 925], "ζ = 1/2": [48, 48, 64, 64, 74, 74, 79, 79, 88, 88, 93, 93, 100, 100, 108, 108, 114, 114, 118, 118, 129, 129, 138, 138, 140, 140, 143, 143, 146, 146, "…", 846, 846, 875, 875, 880, 880, 903, 903, 918, 918]}, "(0, 0, ζ)": {"ζ = 0": [0, 0, 0, 58, 71, 73, 73, 74, 87, 87, 88, 98, 98, 105, 105, 108, 118, 120, 125, 129, 132, 132, "…", 883, 883, 885, 890, 905, 927], "ζ = 1/2*": [56, 56, 70, 70, 73, 82, 83, 87, 90, 90, 93, 96, 96, 101, 104, 104, 110, 115, 116, 119, 119, "…", 890, 894, 895, 895, 896, 922], "ζ = 1": [61, 61, 68, 68, 68, 68, 78, 78, 85, 85, 94, 94, 100, 100, 106, 106, 119, 119, 124, 124, 125, 125, 133, 133, 140, 140, 143, 143, 149, 149, "…", 840, 840, 867, 867, 888, 888, 902, 902, 909, 909]}}, "density_of_states": {"bin_width_cm-1": 50, "percent_of_modes": [1, 8, 11, 11, 11, 9, 8, 10, 10, 2, 0, 0, 0, 0, 2, 8, 5, 4, 2]}, "mean_frequency_cm-1": 368, "mean_frequency_by_element_cm-1": {"Sr": 102, "Co": 205, "V": 417, "O": 430}, "debye_temperature_of_the_mean_frequency_K": 706, "widest_gap_cm-1": 270, "branch_groups": [{"branches": 124, "range_cm-1": [0, 465], "kinetic_energy_percent": {"O": 58, "Co": 19, "V": 13}}, {"branches": 16, "range_cm-1": [735, 801], "kinetic_energy_percent": {"O": 67, "V": 32}}, {"branches": 16, "range_cm-1": [816, 927], "kinetic_energy_percent": {"O": 83, "V": 17}}], "zero_point_energy_meV_per_atom": 68.4, "vibrational_free_energy_meV_per_atom": {"50 K": 68, "100 K": 67, "200 K": 57, "298 K": 39, "600 K": -50, "1000 K": -223}, "vibrational_entropy_J_per_K_mol_atoms": {"50 K": 1.4, "100 K": 5.3, "200 K": 13.6, "298 K": 20.5, "600 K": 35.2, "1000 K": 47.3}, "isochoric_heat_capacity_J_per_K_mol_atoms": {"50 K": 3.2, "100 K": 8.6, "200 K": 15.4, "298 K": 18.9, "600 K": 22.9, "1000 K": 24.1}, "isochoric_specific_heat_at_298_K_J_per_g_K": 0.563, "mean_on_site_force_constant_N_per_m": {"Sr": 67, "Co": 172, "V": 771, "O": 231}, "rms_displacement_along_one_axis_at_298_K_Å": {"Sr": 0.108, "Co": 0.077, "V": 0.071, "O": 0.095}, "rms_displacement_along_one_axis_at_0_K_Å": {"Sr": 0.046, "Co": 0.041, "V": 0.038, "O": 0.06}, "rms_displacement_by_axis_at_298_K_Å": {"Sr": {"c": 0.112, "perpendicular to c": 0.106}, "Co": {"c": 0.072, "perpendicular to c": 0.079}, "V": {"c": 0.073, "perpendicular to c": 0.069}, "O": {"c": 0.096, "perpendicular to c": 0.094}}}, "ground_state": {"method": "r²SCAN+U", "program": "dft", "energy_above_hull_meV_per_atom": 0, "magnetic_order": "antiferromagnetic"}, "notes_on_the_results": {"notes": ["The optical frequencies at Γ are without the shift of the longitudinal modes, which takes none above the highest.", "The zone's boundary is listed only where a wave doubles the cell. The softest mode there has 56% of its kinetic energy on Sr, 18% on O, 14% on V and 12% on Co. Sr moves furthest.", "The forces are those of its calculated antiferromagnetic order at 0 K."]}, "run_times": {"this_property": ["r²SCAN+U single point, 181 runs (spin-polarised): from 73 s (52 atoms, 32 k-points) to 12 min (104 atoms, 16 k-points) on 16 vCPUs, summing to 15 h.", "PBEsol+U single point, 3 runs (52 atoms, spin-polarised): from 29 s (3×3×3 k-mesh) to 2.5 min (81 k-points) on 16 vCPUs (Intel Xeon), summing to 3.8 min.", "PBEsol+U search for the lowest filling of the orbitals (52 atoms, 2×2×2 k-mesh, spin-polarised, light settings): 6.3 min on 16 vCPUs (Intel Xeon).", "PBEsol+U relaxation (52 atoms, 3×3×3 k-mesh, spin-polarised, 6 steps): 83 s on 16 vCPUs (Intel Xeon).", "PBEsol+U single point with band energies, 2 runs (52 atoms, 81 k-points, spin-polarised): 85 s (bands at 4 k-points) and 3.0 min (bands at 32 k-points) on 16 vCPUs (Intel Xeon).", "PBEsol+U DFPT permittivity and Born charges with their ground state (52 atoms, 32 k-points, 64-point k-mesh for the field's response in a reduced basis, spin-polarised): 25 min on 32 vCPUs (Intel Xeon).", "phonopy, phonon spectrum and thermal properties from given force constants (52 atoms): 18 s on 4 vCPUs (AMD EPYC).", "phonopy, phonon density of states from given force constants (52 atoms): 8 s on 4 vCPUs (AMD EPYC).", "phonopy, phonon dispersion from given force constants (52 atoms): 3 s on 4 vCPUs (AMD EPYC).", "Together these used 264 vCPU-hours."]}}